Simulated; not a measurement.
{"formula": "La2MgPd4Al3", "space_group": "P-4m2", "property": "orbital make-up of the electronic states", "method": {"name": "r²SCAN, with Löwdin's projections of the states", "program": "our DFT code", "known_error": "In our tests on 61 crystals, our DFT code and VASP agreed within 0.05 eV on a centre and 1 point on a share nine times in ten, but another choice of orbitals often changes a share by 10 to 60% of itself, and typically moves a centre by 0.1 eV, or by 0.3 for an early metal's d and 0.7 for a metal's p."}, "notes": ["Our DFT code projects the states on free atoms' orbitals, made orthogonal by Löwdin's method, and our own script averages over energy, so counts and shares are approximate.", "A shell's centre is the mean energy of the middle 80% of its filled states, over all its element's atoms, and its marks are the means around their 10% and 90% points. Its count includes its share of the bonds, so a formally empty shell has one too.", "Energies are from the Fermi level, and states are counted down to −12 eV, or −17 for La 5d and Al 3p. A shell may have gaps between its marks, so its centre is a mean and needn't be a level. Weight in a distant band can pull a mark far out, and the centre too.", "Densities of states are of both spins, and are converged to about 5%, except beside narrow peaks and in dips. Those at the Fermi level are averaged over about 0.1 eV, so beside a steep edge they take in its tail.", "The rest of the states lies in shells that aren't named, such as most elements' outer s, or in no orbital, as between the atoms. Most metals' empty p shells aren't projected on, so their neighbours' counts and shares take in part of that weight.", "The d shell of La is wide enough to take in part of the neighbours' states, so its weight in the filled states and at the Fermi level can be too high.", "The f shell of La is empty in the free atom, so its count is mixed in from other states, and its weight in the filled states and at the Fermi level depends much on the projection."], "values": {"filled_shells": {"La 5d": {"electrons_per_atom": 2.1, "centre_eV": -2.28, "lower_mark_eV": -5.6, "upper_mark_eV": -0.2}, "La 4f": {"electrons_per_atom": 0.1, "centre_eV": -1.94, "lower_mark_eV": -4.4, "upper_mark_eV": -0.2}, "Pd 4d": {"electrons_per_atom": 9.4, "centre_eV": -3.57, "lower_mark_eV": -4.7, "upper_mark_eV": -2.6}, "Al 3p": {"electrons_per_atom": 2.2, "centre_eV": -2.55, "lower_mark_eV": -4.9, "upper_mark_eV": -0.3}}, "states_at_the_fermi_level_per_eV_per_atom": 0.68, "mean_states_per_eV_per_atom_in_ranges_from_the_fermi_level": {"−1.5 to 0 eV": 0.47, "−0.3 to 0 eV": 0.63, "0 to 0.3 eV": 0.77, "0 to 1.5 eV": 0.59}, "shares_at_the_fermi_level_percent": {"Al 3p": 37, "La 5d": 34, "Pd 4d": 13, "La 4f": 3, "the rest": 14}, "states_at_the_fermi_level_per_eV_per_atom_of_its_element": {"La 5d": 1.15, "La 4f": 0.11, "Pd 4d": 0.22, "Al 3p": 0.84}}, "structure": {"cell": {"a": 4.411, "c": 10.371}, "sites": [["La", "2g", 0, 0.5, 0.258], ["Mg", "1a", 0, 0, 0], ["Pd", "1c", 0.5, 0.5, 0.5], ["Pd", "1d", 0, 0, 0.5], ["Pd", "2g", 0, 0.5, 0.8616], ["Al", "1b", 0.5, 0.5, 0], ["Al", "2g", 0, 0.5, 0.6169]], "relaxed_in": "r²SCAN", "starting_structure": "a calculated one from the Alexandria database"}, "ground_state": {"method": "r²SCAN", "program": "our DFT code", "energy_above_hull_meV_per_atom": 22, "magnetic_order": "none"}, "notes_on_the_results": {"notes": ["Within 1.5 eV of the Fermi level the density of states, per eV and atom and averaged over about 0.1 eV, is highest (0.80) at +0.25 eV. Within 1.5 eV of the Fermi level it is lowest (0.26) at −1.05 eV."]}, "run_times": {"this_property": ["Our DFT code, r²SCAN single point with density of states (10 atoms, 256 k-points, 1,575-point k-mesh for the density of states): 26 s on 16 vCPUs (AMD EPYC)."]}}